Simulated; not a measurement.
{"formula": "VCr5Rh6", "space_group": "Immm", "property": "Bader charges", "method": {"name": "r²SCAN, with Bader's analysis of the density", "program": "our DFT code", "known_error": "In our tests on over 100 crystals, our DFT code's and VASP's mean charges of an element differed by 0.01 e in the median, and by about 0.3 e at most, in perchlorates, where our DFT code's match a calculation with all the electrons."}, "notes": ["Sites are numbered by element in the order of the structure's list, and are given only where an element's atoms differ by 0.05 e or more.", "A Bader charge is not an oxidation state: in a salt it's usually smaller, and in an alloy it also counts how the atoms share the space.", "Our own script averages the atoms' charges, and gives any maximum of the density on a bond between two like atoms of a non-metal or metalloid to those atoms.", "Electrons between the atoms, as in an electride, count as an atom's unless the density has a maximum there.", "The remaining notes are on the crystal's structure and ground state.", "r²SCAN puts the magnetic metals Cr, Fe and Co too low in energy beside many of their compounds, so one that has been made can seem unstable, most of all where that element is among its competing phases.", "r²SCAN can give a metal moments that are too large, or that the real one lacks, and can choose the wrong order.", "r²SCAN's large moments on Cr made several metals' volumes over 5% too large in our tests."], "structure": {"cell": {"a": 3.918, "b": 7.174, "c": 11.622}, "sites": [["V", "2a", 0, 0, 0], ["Cr", "2d", 0.5, 0, 0.5], ["Cr", "4i", 0, 0, 0.3437], ["Cr", "4j", 0.5, 0, 0.1815], ["Rh", "4h", 0, 0.2743, 0.5], ["Rh", "8l", 0, 0.2377, 0.166]], "relaxed_in": "r²SCAN", "starting_structure": "a calculated one from the Alexandria database"}, "values": {"mean_charges_e": {"V": 1.21, "Cr": 0.8, "Rh": -0.87}, "charges_of_unlike_sites_e": {"Cr1": 0.76, "Cr2": 0.78, "Cr3": 0.83}, "mean_basin_volumes_Å3": {"V": 9.2, "Cr": 10.5, "Rh": 16.9}}, "ground_state": {"method": "r²SCAN", "program": "our DFT code", "energy_above_hull_meV_per_atom": 15, "magnetic_order": "antiferromagnetic"}, "run_times": {"this_property": ["Our DFT code, r²SCAN single point with Bader charges (24 atoms, 270 k-points, spin-polarised): 2.1 min on 16 vCPUs (Intel Xeon)."]}}